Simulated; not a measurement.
{"material": "I4/mmm Y₂BiO₂(103) on P4₂/mnm IrO₂(110)", "family": "joints between two conductors", "design": {"substrate": "IrO2", "film": "Y2BiO2", "fit": 1}, "method": "One abrupt interface between two stoichiometric slabs in vacuum, at 0 K, with the film strained to the substrate. Each crystal was relaxed beforehand in r²SCAN+rVV10 in VASP. The learned potential PET-MAD ranked its faces and endings, and with D3 chose the arrangement, and but for a ferromagnet set the film's thinning and inner displacements and each slab's far face, which DFT holds as they are. r²SCAN+rVV10 in our DFT code (PAW, 480 eV, dipole correction) relaxed up to 6 Å on each side of the interface, and the same atoms of each slab alone, for up to three pairs of endings. The values are those of the pair with the highest work of separation less what its two cuts cost in the potential.", "check_against_measurements": {"summary": "The works were compared with published values for 30 pairs. The 6 pairs of solid elements, whose values rest on estimated surface energies, were 0.27 J/m² off (root mean square), but the 24 of a metal on a carbide, nitride or boride, mostly measured as liquid drops and then raised by 28% (the median by which the solid metals' calculated surface energies exceed their liquids' measured surface tensions), were 1.3 J/m² too high on average, and their differences hardly beat predicting none (1.15 against 1.26 J/m²). The work functions of 41 faces, nearly all of elements, were 0.31 eV off, and 0.11 eV too low on average. Works between other compounds, and the distance, are unchecked. About a fifth of the library was added after this comparison: most of its magnets, ordered alloys and semimetals, every crystal of over 24 atoms, and those with Pr, Nd or a noble gas.", "properties": {"work of separation": {"bar": "missed, with an error in a change of 1.18 J/m², against a bar of 0.45 and 1.44 for predicting no change", "least_change_taken_as_resolved": "1.45 J/m²"}, "contact potential": {"bar": "missed, with an error in a change of 0.41 eV, against a bar of 0.30 and 0.82 for predicting no change", "least_change_taken_as_resolved": "0.45 eV"}}}, "warnings": ["Nothing tests whether the two crystals would react, or whether this interface could be grown. Other faces, endings or oxygen contents can give very different values."], "caution": "Some of these results are doubtful; see the notes after them.", "substrate": {"formula": "IrO2", "space_group": "P4_2/mnm", "lattice_lengths_A": [4.47, 4.47, 3.159], "face": "(110)", "cells_in_the_ending": 1, "outer_planes_before_relaxing": "O, Ir₂O₂ at 1.2 Å, O at 2.4 Å", "bare_work_function_eV": 6.04}, "film": {"formula": "Y2BiO2", "space_group": "I4/mmm", "lattice_lengths_A": [3.855, 3.855, 13.401], "face": "(103)", "cells_in_the_ending": 1, "outer_planes_before_relaxing": "O, Y₂Bi at 0.7 Å, O at 1.5 Å, O at 2.9 Å", "bare_work_function_eV": 3.89}, "fit": "3 cells of Y₂BiO₂(103) on 5 of IrO₂(110), with [3-1-1] along [1-1-2], in 99.8 Å² and 180 atoms; the film is strained by −0.3% and −2.1% in the plane and +1.6% along its normal", "values": {"work_of_separation_J_per_m2": 2.35, "shortest_distance_across_A": 2.04, "contact_potential_eV": -2.15}, "standard_errors": {}, "definitions": {"work_of_separation_J_per_m2": "The energy to part the interface into two relaxed slabs, with the film still strained.", "shortest_distance_across_A": "The shortest distance between an atom of the substrate and one of the film.", "contact_potential_eV": "The film's work function less the substrate's, on the bare faces that join."}, "search": ["the learned potential PET-MAD, with D3's dispersion, relaxed 32 placings, and has a work of separation of 2.37 J/m² for this one", "IrO₂ ends, before relaxing and in one cell of its face, in O, Ir₂O₂ at 1.2 Å, O at 2.4 Å", "Y₂BiO₂ ends, before relaxing and in one cell of its face, in O, Y₂Bi at 0.7 Å, O at 1.5 Å, O at 2.9 Å"], "other_endings": [], "bonding": "shortest distance across 2.04 Å (O–Ir, the film's atom first); contacts within 1.17 times their covalent radii and 0.7 Å of both atoms' shortest: O–Ir 3.0 per nm² at 2.04–2.08 Å, Y–O 17.0 per nm² at 2.26–2.88 Å, Y–Ir 5.0 per nm² at 2.76–3.25 Å, Bi–Ir 2.0 per nm² at 2.83–3.13 Å", "structure": {"cell_A": [[-6.318, 6.322, 0.0], [-9.477, -6.322, 0.0], [0.0, 0.0, 38.4]], "symbols": "O Ir Ir O O O O Ir Ir O O O O Ir Ir O O O O Ir Ir O O O O Ir Ir O O O O Ir Ir O O O O Ir Ir O O O O Ir Ir O O O O Ir Ir O O O O Ir Ir O O O O Ir Ir O O O O Ir Ir O O O O Ir Ir O O O O Ir Ir O O O O Ir Ir O O O O Ir Ir O O O O Ir Ir O O O O Ir Ir O O O O Ir Ir O O O O Ir Ir O O O O Y Bi Y O O Y Bi Y O O Y Bi Y O O Y Bi Y O O Y Bi Y O O Y Bi Y O O Y Bi Y O O Y Bi Y O O Y Bi Y O O Y Bi Y O O Y Bi Y O O Y Bi Y O", "substrate_atoms": 120, "positions_from_the_learned_potential_A": [[-12.64, 0.02, 7.38], [-6.32, -3.14, 8.62], [-11.06, 0.02, 8.53], [-11.06, 1.98, 8.5], [-4.74, -1.94, 8.49], [-12.64, 0.01, 9.78], [-6.32, -3.18, 10.53], [-12.64, -0.0, 11.73], [-11.06, 3.16, 11.73], [-4.74, -1.22, 11.72], [-11.06, 1.21, 11.73], [-6.32, -3.16, 12.95], [-12.64, 0.0, 13.69], [-6.31, -3.16, 14.9], [-11.05, -0.0, 14.93], [-11.05, 1.95, 14.92], [-4.74, -1.95, 14.9], [-12.64, 0.04, 16.12], [-6.32, -3.17, 16.84], [-12.6, -0.06, 18.16], [-11.04, 3.1, 18.03], [-4.76, -1.22, 18.08], [-11.06, 1.17, 18.08], [-6.38, -3.16, 19.41], [-9.48, 0.02, 7.38], [-9.48, 3.18, 8.62], [-7.9, 0.02, 8.53], [-7.9, 1.98, 8.5], [-7.9, 4.38, 8.49], [-9.48, 0.01, 9.78], [-9.48, 3.14, 10.53], [-9.48, -0.0, 11.73], [-7.9, 3.16, 11.73], [-7.9, 5.11, 11.72], [-7.9, 1.21, 11.73], [-9.48, 3.16, 12.95], [-9.48, 0.0, 13.69], [-9.47, 3.16, 14.9], [-7.9, -0.0, 14.93], [-7.89, 1.95, 14.92], [-7.89, 4.37, 14.89], [-9.46, -0.04, 16.16], [-9.45, 3.14, 16.85], [-9.48, 0.05, 18.25], [-7.87, 3.13, 18.09], [-7.88, 5.12, 18.19], [-7.89, 1.21, 18.17], [-9.38, 3.26, 19.42], [-6.32, 0.02, 7.38], [-6.32, 3.18, 8.62], [-4.74, 0.02, 8.53], [-4.74, 1.98, 8.5], [-4.74, 4.38, 8.49], [-6.32, 0.01, 9.78], [-6.32, 3.14, 10.53], [-6.32, -0.0, 11.73], [-4.74, 3.16, 11.73], [-14.21, -1.22, 11.72], [-4.74, 1.21, 11.73], [-6.32, 3.16, 12.95], [-6.32, 0.0, 13.69], [-6.31, 3.16, 14.91], [-4.74, -0.0, 14.91], [-4.74, 1.95, 14.91], [-4.73, 4.37, 14.91], [-6.33, -0.0, 16.14], [-6.3, 3.18, 16.87], [-6.34, 0.01, 18.1], [-4.74, 3.21, 18.11], [-14.22, -1.19, 18.16], [-4.75, 1.23, 18.15], [-6.35, 3.19, 19.48], [-3.16, 0.02, 7.38], [-12.64, -3.14, 8.62], [-1.58, 0.02, 8.53], [-11.06, -4.35, 8.5], [-11.06, -1.94, 8.49], [-3.16, 0.01, 9.78], [-3.16, 3.14, 10.53], [-3.16, -0.0, 11.73], [-11.06, -3.16, 11.73], [-11.06, -1.22, 11.72], [-1.58, 1.21, 11.73], [-3.16, 3.16, 12.95], [-3.16, 0.0, 13.69], [-3.16, 3.16, 14.91], [-1.58, -0.0, 14.9], [-11.06, -4.38, 14.91], [-11.06, -1.95, 14.91], [-3.16, -0.0, 16.1], [-3.17, 3.16, 16.88], [-3.17, 0.0, 18.03], [-11.05, -3.17, 18.08], [-11.01, -1.23, 18.17], [-1.59, 1.2, 18.06], [-3.14, 2.95, 19.47], [-9.48, -6.3, 7.38], [-9.48, -3.14, 8.62], [-14.21, 0.02, 8.53], [-7.9, -4.35, 8.5], [-7.9, -1.94, 8.49], [-9.48, -6.31, 9.78], [-9.48, -3.18, 10.53], [-6.32, 6.32, 11.73], [-7.9, -3.16, 11.73], [-7.9, -1.22, 11.72], [-7.9, -5.11, 11.73], [-9.48, -3.16, 12.95], [0.0, 0.0, 13.69], [-9.48, -3.16, 14.9], [-14.21, 0.0, 14.91], [-7.9, -4.37, 14.9], [-7.9, -1.95, 14.91], [-6.32, 6.29, 16.1], [-9.49, -3.12, 16.85], [-9.46, -6.28, 18.03], [-7.9, -3.12, 18.05], [-7.89, -1.2, 18.38], [-7.87, -5.1, 18.13], [-9.45, -3.08, 19.38], [-3.31, -1.79, 31.02], [-5.36, -2.14, 30.31], [-5.31, 1.42, 30.22], [-8.51, 2.84, 30.1], [-10.56, 2.5, 29.44], [-8.31, 2.54, 27.95], [-10.36, 2.19, 27.21], [-4.01, -0.62, 27.29], [-7.15, 0.77, 27.23], [-6.05, 2.55, 26.49], [-7.02, 0.57, 24.86], [-5.8, 2.3, 24.29], [-9.4, 3.96, 24.61], [-5.97, -1.09, 23.71], [-4.84, 0.76, 22.95], [-6.27, -0.08, 20.17], [-4.92, 1.62, 20.46], [-9.96, 1.12, 21.08], [-4.7, -1.81, 20.33], [-3.3, -0.04, 20.08], [-6.47, -3.9, 31.02], [-8.52, -4.25, 30.31], [-8.47, -0.69, 30.22], [-11.67, 0.74, 30.1], [-13.72, 0.4, 29.44], [-11.47, 0.43, 27.95], [-13.52, 0.08, 27.21], [-7.17, -2.73, 27.29], [-10.31, -1.34, 27.23], [-9.21, 0.44, 26.49], [-10.16, -1.56, 24.91], [-9.13, 0.27, 24.26], [-12.43, 1.98, 24.67], [-9.05, -3.19, 23.82], [-8.15, -1.28, 23.14], [-8.68, -3.65, 21.74], [-7.97, -1.57, 20.82], [-11.9, -1.08, 20.73], [-7.46, -4.9, 20.4], [-6.03, -2.13, 21.91], [-9.63, -6.0, 31.02], [-2.2, -0.04, 30.31], [-11.63, -2.8, 30.22], [-5.35, 4.95, 30.1], [-7.4, 4.61, 29.44], [-5.15, 4.64, 27.95], [-7.2, 4.3, 27.21], [-10.33, -4.83, 27.29], [-3.99, 2.88, 27.23], [-12.37, -1.67, 26.49], [-3.76, 2.48, 25.0], [-12.21, -2.04, 24.32], [-15.45, -0.07, 24.71], [-2.68, 0.82, 23.8], [-11.14, -3.58, 23.14], [-1.74, 0.22, 22.05], [-10.74, -4.25, 20.88], [-5.02, 4.67, 22.24], [-7.62, 5.05, 20.49], [-9.45, -5.94, 20.03]], "relaxed_positions_A": [[-12.64, 0.02, 7.38], [-6.32, -3.14, 8.62], [-11.06, 0.02, 8.53], [-11.06, 1.98, 8.5], [-4.74, -1.94, 8.49], [-12.64, 0.01, 9.78], [-6.32, -3.18, 10.53], [-12.64, -0.0, 11.73], [-11.06, 3.16, 11.73], [-4.74, -1.22, 11.72], [-11.06, 1.21, 11.73], [-6.32, -3.16, 12.95], [-12.64, 0.0, 13.69], [-6.32, -3.16, 14.9], [-11.05, -0.0, 14.92], [-11.05, 1.94, 14.91], [-4.74, -1.95, 14.9], [-12.65, 0.04, 16.11], [-6.32, -3.15, 16.84], [-12.59, -0.03, 18.14], [-11.05, 3.14, 18.01], [-4.76, -1.19, 18.09], [-11.06, 1.21, 18.09], [-6.36, -3.11, 19.41], [-9.48, 0.02, 7.38], [-9.48, 3.18, 8.62], [-7.9, 0.02, 8.53], [-7.9, 1.98, 8.5], [-7.9, 4.38, 8.49], [-9.48, 0.01, 9.78], [-9.48, 3.14, 10.53], [-9.48, -0.0, 11.73], [-7.9, 3.16, 11.73], [-7.9, 5.11, 11.72], [-7.9, 1.21, 11.73], [-9.48, 3.16, 12.95], [-9.48, 0.0, 13.69], [-9.48, 3.15, 14.89], [-7.9, 0.0, 14.92], [-7.89, 1.95, 14.91], [-7.9, 4.37, 14.9], [-9.47, -0.05, 16.14], [-9.46, 3.17, 16.84], [-9.48, 0.06, 18.22], [-7.88, 3.16, 18.06], [-7.88, 5.13, 18.15], [-7.91, 1.24, 18.17], [-9.4, 3.32, 19.35], [-6.32, 0.02, 7.38], [-6.32, 3.18, 8.62], [-4.74, 0.02, 8.53], [-4.74, 1.98, 8.5], [-4.74, 4.38, 8.49], [-6.32, 0.01, 9.78], [-6.32, 3.14, 10.53], [-6.32, -0.0, 11.73], [-4.74, 3.16, 11.73], [-14.21, -1.22, 11.72], [-4.74, 1.21, 11.73], [-6.32, 3.16, 12.95], [-6.32, 0.0, 13.69], [-6.31, 3.17, 14.91], [-4.74, 0.0, 14.91], [-4.74, 1.95, 14.9], [-4.74, 4.38, 14.9], [-6.33, 0.01, 16.13], [-6.3, 3.19, 16.86], [-6.35, 0.04, 18.1], [-4.73, 3.22, 18.08], [-14.2, -1.17, 18.13], [-4.75, 1.25, 18.15], [-6.33, 3.19, 19.43], [-3.16, 0.02, 7.38], [-12.64, -3.14, 8.62], [-1.58, 0.02, 8.53], [-11.06, -4.35, 8.5], [-11.06, -1.94, 8.49], [-3.16, 0.01, 9.78], [-3.16, 3.14, 10.53], [-3.16, -0.0, 11.73], [-11.06, -3.16, 11.73], [-11.06, -1.22, 11.72], [-1.58, 1.21, 11.73], [-3.16, 3.16, 12.95], [-3.16, 0.0, 13.69], [-3.17, 3.16, 14.9], [-1.58, -0.0, 14.89], [-11.06, -4.37, 14.9], [-11.06, -1.95, 14.9], [-3.15, 0.0, 16.09], [-3.16, 3.17, 16.86], [-3.17, 0.03, 18.04], [-11.04, -3.16, 18.05], [-11.01, -1.22, 18.12], [-1.58, 1.22, 18.05], [-3.14, 2.98, 19.44], [-9.48, -6.3, 7.38], [-9.48, -3.14, 8.62], [-14.21, 0.02, 8.53], [-7.9, -4.35, 8.5], [-7.9, -1.94, 8.49], [-9.48, -6.31, 9.78], [-9.48, -3.18, 10.53], [-6.32, 6.32, 11.73], [-7.9, -3.16, 11.73], [-7.9, -1.22, 11.72], [-7.9, -5.11, 11.73], [-9.48, -3.16, 12.95], [0.0, 0.0, 13.69], [-9.48, -3.15, 14.9], [-14.21, 0.01, 14.9], [-7.9, -4.36, 14.9], [-7.89, -1.95, 14.9], [-6.32, 6.28, 16.08], [-9.48, -3.12, 16.84], [-9.45, -6.27, 18.03], [-7.9, -3.09, 18.04], [-7.92, -1.16, 18.32], [-7.85, -5.07, 18.13], [-9.46, -3.08, 19.36], [-3.29, -1.73, 31.01], [-5.34, -2.08, 30.3], [-5.29, 1.48, 30.21], [-8.49, 2.91, 30.1], [-10.54, 2.57, 29.44], [-8.29, 2.6, 27.95], [-10.34, 2.25, 27.2], [-3.99, -0.56, 27.29], [-7.13, 0.83, 27.22], [-6.03, 2.61, 26.48], [-6.94, 0.56, 24.9], [-5.79, 2.32, 24.29], [-9.23, 3.71, 24.22], [-5.9, -1.1, 23.78], [-4.81, 0.76, 22.95], [-6.25, -0.08, 20.17], [-4.91, 1.61, 20.49], [-9.92, 1.19, 21.1], [-4.67, -1.79, 20.39], [-3.3, -0.01, 20.1], [-6.45, -3.83, 31.01], [-8.5, -4.19, 30.3], [-8.45, -0.63, 30.21], [-11.65, 0.8, 30.1], [-13.7, 0.46, 29.44], [-11.45, 0.49, 27.95], [-13.5, 0.14, 27.2], [-7.15, -2.66, 27.29], [-10.29, -1.27, 27.22], [-9.19, 0.5, 26.48], [-10.1, -1.59, 24.96], [-9.07, 0.26, 24.29], [-12.25, 1.81, 24.44], [-8.99, -3.21, 23.86], [-8.08, -1.3, 23.19], [-8.65, -3.62, 21.74], [-7.92, -1.53, 20.9], [-11.83, -1.07, 20.66], [-7.47, -4.87, 20.41], [-6.02, -2.07, 21.95], [-9.61, -5.94, 31.01], [-2.18, 0.03, 30.3], [-11.61, -2.73, 30.21], [-5.33, 5.01, 30.1], [-7.38, 4.67, 29.44], [-5.13, 4.71, 27.95], [-7.18, 4.36, 27.2], [-10.31, -4.77, 27.29], [-3.97, 2.94, 27.22], [-12.35, -1.61, 26.48], [-3.74, 2.52, 25.0], [-12.16, -2.0, 24.33], [-15.36, -0.15, 24.61], [-2.66, 0.84, 23.81], [-11.08, -3.58, 23.18], [-1.73, 0.27, 22.04], [-10.71, -4.21, 20.93], [-4.93, 4.61, 22.14], [-7.6, 5.09, 20.49], [-9.44, -5.9, 20.04]], "largest_force_eV_per_A": 0.133}, "notes_on_the_results": {"warnings": ["The interface has rearranged, moving an atom of O in Y₂BiO₂ by 2.6 Å. The work includes that, and another search could end elsewhere."]}, "run_times": ["structure search with the learned potential PET-MAD and D3 (180 atoms): 677 s on 16 vCPUs (AMD EPYC).", "r²SCAN+rVV10 relaxation of a slab in our DFT code, 3 runs (60 to 180 atoms): 94 to 778 s each on 16 vCPUs (AMD EPYC, Intel Xeon).", "r²SCAN+rVV10 single point of a slab in our DFT code (180 atoms): 248 s on 60 vCPUs (Intel Xeon).", "r²SCAN+rVV10 single point of a slab in our DFT code, 2 runs (60 to 120 atoms): 71 to 92 s each on 16 vCPUs (AMD EPYC)."]}